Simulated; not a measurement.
{"formula": "RuAgP", "space_group": "P4/nmm", "property": "plasma frequency and Fermi velocity", "method": {"name": "r²SCAN", "program": "The DFT code and BoltzTraP2 26.3.1", "known_error": "In our tests on 28 metals, its plasma frequencies missed the measured ones by 13% in the median and were mostly too high, most of all in the magnets Fe and FeSn, at 1.7 and 2.6 times the measured."}, "notes": ["BoltzTraP2 interpolated the bands from 220 irreducible k-points. The sums over the Fermi surface are at 300 K, without spin–orbit coupling. The plasma frequency is Drude's, unscreened. All electrons are taken to have one mean free path λ, which isn't calculated. Correlations that make electrons heavier are left out."], "values": {"plasma_frequency_eV": 3.3, "rms_fermi_velocity_1e5_m_per_s": 6.16, "resistivity_times_mean_free_path_1e-16_ohm_m2": 29.7, "lowest_plasma_frequency_eV": 2.5, "highest_plasma_frequency_eV": 3.64, "resistivity_times_mean_free_path_along_best_axis_1e-16_ohm_m2": 24.6, "resistivity_times_mean_free_path_along_worst_axis_1e-16_ohm_m2": 51.3}, "structure": {"origin_choice": 2, "cell": {"a": 3.989, "c": 5.909}, "sites": [["Ru", "2a", 0.75, 0.25, 0], ["Ag", "2c", 0.25, 0.25, 0.3804], ["P", "2c", 0.25, 0.25, 0.7968]], "relaxed_in": "r²SCAN", "starting_structure": "a calculated one from the Alexandria database"}, "ground_state": {"method": "r²SCAN", "program": "dft", "energy_above_hull_meV_per_atom": 64, "magnetic_order": "none"}, "notes_on_the_results": {"notes": ["The plasma frequency is 3.64 eV in the ab plane and 2.50 along c, with a root mean square of 3.30. On their own k-mesh, these sums have 0.17 states per eV and atom at the Fermi level.", "The resistivity times λ is 24.6 × 10⁻¹⁶ Ω m² in the ab plane and 51.3 along c, with a harmonic mean of 29.7."]}, "run_times": {"this_property": ["r²SCAN single point with band energies, 3 runs (6 atoms, 490 k-points): from 13 s (bands at 90 k-points) to 18 s (bands at 320 k-points) on 4 vCPUs (AMD EPYC), summing to 44 s.", "BoltzTraP2, band interpolation and Boltzmann transport, 2 runs (6 atoms, 6 bands): 6 s (90 irreducible k-points) and 7 s (220 irreducible k-points) on 4 vCPUs (Intel Xeon).", "Together these used 3.8 vCPU-minutes."]}}